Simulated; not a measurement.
{"material": "amorphous Sc₂O₃ on monolayer MoSe₂", "family": "amorphous insulators on monolayer channels", "design": {"channel": "MoSe2", "host": "Sc", "guest": null, "share": 0.5, "nitrogen": 0}, "what": "one periodic stack of amorphous Sc₂O₃ and monolayer MoSe₂, with two interfaces", "formula": "Mo12Sc50H8O79Se24", "method": "A stack is periodic, with one perfect trigonal prismatic sheet of 12 formula units between the two faces of a film of the insulator. The film was melted and quenched alone by the learned potential PET-MAD, with every mass set to 25 u, and four hydrogens on each face, which extra anions balance (two H₂O in an oxide). Restraints kept it within 21 Å, the anions apart, and each hydrogen on an anion near its face. That potential, with D3's dispersion, laid the sheet on the film and set the stack's height. Then r²SCAN+rVV10 relaxed its atoms for up to about eight steps at Γ, and r²SCAN at one other k-point lined up the sheet and the film's middle by the potentials at their atoms. The insulator's edges are medians over 6 cells of the glass alone, which PET-MAD quenched and r²SCAN relaxed. They are from PBE0 with 1/ε∞ of exact exchange, in one snapshot of PET-MAD's zero-point and 300 K vibrations. The sheet is cut from the 2H crystal, as r²SCAN+rVV10 relaxes that. Its edges are the free sheet's in HSE06, each moved as spin–orbit coupling moves r²SCAN's. The code is our DFT code, but for the crystal, the spin–orbit shifts and the glass's ε∞, which are VASP's.", "check_against_measurements": {"summary": "This method failed its check, against 20 barriers for holes by photoemission on MoS₂ and WS₂ of one or more layers. A change of insulator was 1.31 eV off (root mean square), where 0.5 was allowed and predicting no change gives 1.28. The values were 1.0 eV off, and the worst, one each of TiO₂ and ZnO, 2.5 eV. Three changes of channel on silica were 0.95 eV off, against 0.57. Six conduction edges by internal photoemission were from 0.4 eV too low to 1.4 eV too high. These figures are from before hydrogen was tethered to the anions in the melt. The channel's gap, which the barrier for electrons subtracts, is unchecked, as are the density, the permittivity and the bonds.", "properties": {}}, "caveats": ["The barriers rest on the dipoles of the film's faces, which the potential and the assumed amount of hydrogen set, and the standard errors leave that out. The potential feels no long-range field, and nothing keeps a film unpolarised. So a stack's barriers are for the film's middle, between faces whose own can differ by 2 eV. An insulator that is grown on a sheet may meet it quite differently, and its screening of the sheet's gap isn't included.", "A stack has a gap if r²SCAN gives it over 0.3 eV at its one k-point. The others are averaged in, and the mean is unsound if they are the majority.", "By our own rule, a cell is partly crystallised if its cations' strongest Bragg peak is over half a perfect crystal's. Glassy ones have 0.15 to 0.4 of it, and some lie between.", "The hybrid's gaps of these glasses can miss those of real films by about 2 eV either way. Silica's is 9.9 eV against a measured 8.9 (Afanas'ev and Stesmans, 2000).", "The quick quench leaves defects in some films, such as molecules of water, or silicon with under four anions."], "this_stack": {"electron_barrier_ev": 1.806, "hole_barrier_ev": 2.172, "r2scan_gap_at_one_k_point_ev": 1.943}, "mean_of_all_stacks": {"electron_barrier_ev": 2.256, "hole_barrier_ev": 1.722, "percent_with_a_gap": 100.0}, "partly_crystallised": false, "strongest_bragg_peak_of_the_cations": 0.332, "closest_pair_across_without_hydrogen": {"atoms": "Se–O", "angstrom": 2.73}, "hydrogens_on_no_anion": 0, "quench_ps": 14.7, "structure_from_learned_potential": {"lattice_angstrom": [[11.46, 0.0, 0.0], [-5.73, 9.924, 0.0], [0.0, 0.0, 22.786]], "sites_fractional": [["Mo", 0.1671, 0.6583, 0.0638], ["Se", 0.834, 0.3263, 0.9932], ["Se", 0.8308, 0.3254, 0.137], ["Mo", 0.3335, 0.9917, 0.0627], ["Se", 0.0013, 0.6587, 0.991], ["Se", 0.001, 0.6592, 0.1368], ["Mo", 0.1687, 0.1585, 0.0644], ["Se", 0.836, 0.8256, 0.9912], ["Se", 0.8332, 0.8242, 0.1365], ["Mo", 0.3351, 0.4918, 0.0635], ["Se", 0.0026, 0.1613, 0.9937], ["Se", 0.0007, 0.1577, 0.1374], ["Mo", 0.5005, 0.8245, 0.0631], ["Se", 0.1654, 0.4895, 0.9928], ["Se", 0.1699, 0.4937, 0.1369], ["Mo", 0.502, 0.3267, 0.0605], ["Se", 0.1663, 0.9921, 0.9907], ["Se", 0.1689, 0.9925, 0.1366], ["Mo", 0.6681, 0.6589, 0.0628], ["Se", 0.3318, 0.3244, 0.9895], ["Se", 0.3388, 0.3264, 0.1342], ["Mo", 0.8343, 0.991, 0.0642], ["Se", 0.5003, 0.6582, 0.9902], ["Se", 0.5019, 0.659, 0.1356], ["Mo", 0.6664, 0.1585, 0.0636], ["Se", 0.333, 0.8235, 0.9901], ["Se", 0.3346, 0.826, 0.1354], ["Mo", 0.8337, 0.4936, 0.064], ["Se", 0.5011, 0.1571, 0.9892], ["Se", 0.4993, 0.1613, 0.1336], ["Mo", 0.0009, 0.8254, 0.0641], ["Se", 0.6705, 0.4945, 0.9891], ["Se", 0.6644, 0.4912, 0.1349], ["Mo", 0.0002, 0.3258, 0.0659], ["Se", 0.6678, 0.9925, 0.9913], ["Se", 0.6669, 0.9912, 0.1356], ["Sc", 0.5244, 0.7535, 0.6255], ["O", 0.9747, 0.3062, 0.8841], ["O", 0.3237, 0.326, 0.4885], ["Sc", 0.9732, 0.6564, 0.6212], ["O", 0.0622, 0.1463, 0.4406], ["Sc", 0.2185, 0.7228, 0.698], ["O", 0.6881, 0.5327, 0.4042], ["O", 0.5132, 0.5263, 0.3162], ["Sc", 0.7955, 0.8292, 0.7195], ["O", 0.6227, 0.002, 0.6622], ["Sc", 0.9976, 0.9865, 0.8268], ["O", 0.895, 0.1697, 0.353], ["O", 0.5035, 0.1176, 0.568], ["Sc", 0.8132, 0.8522, 0.5659], ["Sc", 0.2836, 0.7278, 0.5401], ["O", 0.1015, 0.1975, 0.818], ["O", 0.9824, 0.3662, 0.2686], ["O", 0.6163, 0.1097, 0.4489], ["O", 0.6812, 0.3269, 0.6781], ["Sc", 0.6623, 0.5287, 0.6491], ["O", 0.8652, 0.0207, 0.7632], ["Sc", 0.1491, 0.4115, 0.8278], ["O", 0.5681, 0.5669, 0.4995], ["Sc", 0.6593, 0.3002, 0.584], ["O", 0.2568, 0.1224, 0.3279], ["Sc", 0.0443, 0.8548, 0.4926], ["Sc", 0.1022, 0.1974, 0.5268], ["Sc", 0.0386, 0.3076, 0.4056], ["Sc", 0.3604, 0.1703, 0.5457], ["O", 0.8505, 0.0038, 0.8754], ["O", 0.835, 0.6688, 0.6892], ["Sc", 0.562, 0.7715, 0.4827], ["O", 0.4966, 0.6709, 0.4072], ["O", 0.9872, 0.3214, 0.7696], ["Sc", 0.3573, 0.2687, 0.6732], ["O", 0.4803, 0.0631, 0.3565], ["Sc", 0.1078, 0.9346, 0.3141], ["Sc", 0.342, 0.3402, 0.2958], ["O", 0.4087, 0.6465, 0.5435], ["O", 0.4911, 0.8599, 0.831], ["O", 0.2517, 0.9175, 0.2724], ["O", 0.7761, 0.8004, 0.3486], ["O", 0.7377, 0.9725, 0.4322], ["Sc", 0.9068, 0.4553, 0.3249], ["O", 0.3408, 0.4407, 0.8179], ["Sc", 0.6023, 0.334, 0.7616], ["O", 0.7013, 0.1507, 0.7777], ["O", 0.7921, 0.5172, 0.5845], ["Sc", 0.4115, 0.4701, 0.5546], ["Sc", 0.5769, 0.7306, 0.329], ["Sc", 0.901, 0.9907, 0.3838], ["O", 0.7188, 0.3202, 0.3545], ["Sc", 0.104, 0.9766, 0.6296], ["Sc", 0.9647, 0.4007, 0.539], ["Sc", 0.8584, 0.7095, 0.3912], ["Sc", 0.238, 0.9808, 0.7494], ["O", 0.1257, 0.385, 0.5505], ["O", 0.3677, 0.1157, 0.4596], ["O", 0.6573, 0.6848, 0.6113], ["O", 0.2854, 0.8, 0.3767], ["O", 0.5326, 0.4517, 0.7196], ["O", 0.4022, 0.6927, 0.2756], ["O", 0.207, 0.311, 0.2385], ["O", 0.3917, 0.9292, 0.7276], ["O", 0.4972, 0.3629, 0.5998], ["Sc", 0.8566, 0.1621, 0.8229], ["Sc", 0.5748, 0.2541, 0.4251], ["O", 0.9736, 0.8107, 0.5779], ["O", 0.2398, 0.3396, 0.7144], ["Sc", 0.4088, 0.5418, 0.7393], ["O", 0.6512, 0.3565, 0.4984], ["Sc", 0.7542, 0.0927, 0.4993], ["O", 0.047, 0.4863, 0.3897], ["O", 0.9116, 0.2752, 0.4722], ["Sc", 0.4943, 0.4966, 0.4183], ["Sc", 0.4099, 0.1088, 0.2846], ["Sc", 0.1782, 0.3954, 0.6375], ["O", 0.0415, 0.9066, 0.4015], ["O", 0.3544, 0.799, 0.6223], ["O", 0.5104, 0.3167, 0.8439], ["O", 0.5904, 0.9127, 0.3249], ["O", 0.283, 0.6231, 0.7525], ["O", 0.8075, 0.4608, 0.7778], ["O", 0.3926, 0.1899, 0.7492], ["O", 0.659, 0.8967, 0.5594], ["O", 0.15, 0.7672, 0.779], ["O", 0.9394, 0.6467, 0.4626], ["O", 0.4432, 0.8496, 0.4871], ["Sc", 0.5811, 0.958, 0.7495], ["Sc", 0.0445, 0.1792, 0.7281], ["O", 0.4854, 0.3004, 0.2616], ["O", 0.589, 0.7671, 0.7195], ["O", 0.9824, 0.6672, 0.342], ["O", 0.1277, 0.829, 0.6694], ["Sc", 0.746, 0.5604, 0.4986], ["O", 0.7975, 0.2386, 0.5763], ["O", 0.8832, 0.9508, 0.6491], ["Sc", 0.387, 0.9501, 0.4366], ["O", 0.9756, 0.2546, 0.6615], ["Sc", 0.0447, 0.2154, 0.283], ["O", 0.9959, 0.0246, 0.3], ["O", 0.9081, 0.0736, 0.55], ["O", 0.1807, 0.5756, 0.8685], ["O", 0.3146, 0.0842, 0.6356], ["Sc", 0.9391, 0.6575, 0.7593], ["O", 0.1951, 0.0308, 0.8277], ["O", 0.8258, 0.7879, 0.4837], ["O", 0.2007, 0.8167, 0.4848], ["O", 0.9015, 0.8041, 0.7886], ["Sc", 0.4456, 0.0006, 0.6389], ["O", 0.1527, 0.0448, 0.5384], ["O", 0.1962, 0.3177, 0.3567], ["Sc", 0.3075, 0.2445, 0.8172], ["O", 0.2325, 0.2659, 0.6039], ["Sc", 0.3919, 0.8577, 0.3017], ["O", 0.7926, 0.5, 0.2651], ["Sc", 0.2546, 0.1859, 0.4122], ["Sc", 0.6804, 0.0822, 0.3692], ["O", 0.4535, 0.318, 0.382], ["O", 0.0111, 0.5584, 0.6936], ["Sc", 0.2816, 0.7296, 0.8241], ["O", 0.3775, 0.5469, 0.6464], ["O", 0.4996, 0.0163, 0.2388], ["O", 0.0845, 0.5974, 0.5709], ["Sc", 0.8167, 0.0892, 0.6256], ["Sc", 0.1044, 0.6765, 0.4088], ["Sc", 0.6247, 0.4295, 0.3161], ["Sc", 0.8686, 0.3657, 0.7196], ["O", 0.1235, 0.0572, 0.7126], ["H", 0.3322, 0.6029, 0.2661], ["H", 0.8315, 0.5724, 0.2371], ["H", 0.5937, 0.0445, 0.2373], ["H", 0.0341, 0.4207, 0.2357], ["H", 0.5449, 0.8564, 0.8627], ["H", 0.8582, 0.0175, 0.9173], ["H", 0.5538, 0.378, 0.8761], ["H", 0.9595, 0.3784, 0.8955]]}, "structure_after_r2scan": {"lattice_angstrom": [[11.46, 0.0, 0.0], [-5.73, 9.924, 0.0], [0.0, 0.0, 22.786]], "sites_fractional": [["Mo", 0.1607, 0.6514, 0.0653], ["Se", 0.8268, 0.3186, 0.9941], ["Se", 0.8232, 0.3178, 0.1391], ["Mo", 0.3266, 0.9844, 0.0643], ["Se", 0.9945, 0.652, 0.9925], ["Se", 0.9941, 0.6515, 0.1387], ["Mo", 0.1621, 0.1522, 0.066], ["Se", 0.829, 0.8185, 0.9924], ["Se", 0.8257, 0.8161, 0.1385], ["Mo", 0.3276, 0.4841, 0.0647], ["Se", 0.9961, 0.1548, 0.9952], ["Se", 0.9938, 0.1504, 0.1397], ["Mo", 0.4929, 0.8172, 0.0647], ["Se", 0.1583, 0.4826, 0.9939], ["Se", 0.1634, 0.4867, 0.1389], ["Mo", 0.4949, 0.3188, 0.0613], ["Se", 0.1589, 0.9848, 0.9923], ["Se", 0.1618, 0.9856, 0.1387], ["Mo", 0.6603, 0.6515, 0.0639], ["Se", 0.3247, 0.317, 0.9902], ["Se", 0.3332, 0.3194, 0.136], ["Mo", 0.8275, 0.984, 0.0657], ["Se", 0.4928, 0.651, 0.9911], ["Se", 0.4944, 0.651, 0.1375], ["Mo", 0.659, 0.1507, 0.0651], ["Se", 0.3258, 0.8166, 0.9914], ["Se", 0.3275, 0.8188, 0.1377], ["Mo", 0.8267, 0.4857, 0.0655], ["Se", 0.4936, 0.1489, 0.9902], ["Se", 0.4923, 0.1546, 0.1355], ["Mo", 0.9941, 0.8183, 0.0658], ["Se", 0.6638, 0.4874, 0.9903], ["Se", 0.6573, 0.4836, 0.1366], ["Mo", 0.993, 0.3187, 0.0676], ["Se", 0.6606, 0.9846, 0.9924], ["Se", 0.66, 0.9835, 0.1375], ["Sc", 0.5277, 0.7589, 0.6247], ["O", 0.9784, 0.3052, 0.8847], ["O", 0.3269, 0.3298, 0.4872], ["Sc", 0.9763, 0.6586, 0.6201], ["O", 0.064, 0.1472, 0.4402], ["Sc", 0.2211, 0.7245, 0.6975], ["O", 0.6896, 0.5317, 0.4044], ["O", 0.5154, 0.5274, 0.3159], ["Sc", 0.7996, 0.8332, 0.7192], ["O", 0.6233, 0.0015, 0.6611], ["Sc", 0.0034, 0.9906, 0.8243], ["O", 0.8949, 0.169, 0.3526], ["O", 0.5036, 0.12, 0.5678], ["Sc", 0.8157, 0.8555, 0.5647], ["Sc", 0.2863, 0.7294, 0.5395], ["O", 0.1054, 0.2014, 0.8166], ["O", 0.9858, 0.3693, 0.27], ["O", 0.6166, 0.1114, 0.4484], ["O", 0.6819, 0.327, 0.6782], ["Sc", 0.666, 0.5344, 0.6478], ["O", 0.8673, 0.0241, 0.7621], ["Sc", 0.1512, 0.4133, 0.8277], ["O", 0.5714, 0.5702, 0.4988], ["Sc", 0.6605, 0.3022, 0.5841], ["O", 0.259, 0.1226, 0.3278], ["Sc", 0.0477, 0.8589, 0.4921], ["Sc", 0.1026, 0.199, 0.526], ["Sc", 0.0396, 0.3076, 0.4044], ["Sc", 0.3611, 0.1739, 0.5455], ["O", 0.857, 0.0054, 0.874], ["O", 0.8385, 0.6727, 0.6881], ["Sc", 0.5647, 0.7742, 0.4809], ["O", 0.4968, 0.6711, 0.4065], ["O", 0.9891, 0.3235, 0.7693], ["Sc", 0.3633, 0.2758, 0.6719], ["O", 0.48, 0.0628, 0.3563], ["Sc", 0.1085, 0.9348, 0.3143], ["Sc", 0.3424, 0.3406, 0.2956], ["O", 0.4124, 0.6502, 0.5429], ["O", 0.4922, 0.8611, 0.8302], ["O", 0.2515, 0.9163, 0.2722], ["O", 0.7751, 0.8007, 0.3489], ["O", 0.7356, 0.9722, 0.4321], ["Sc", 0.9058, 0.4549, 0.3257], ["O", 0.3426, 0.4427, 0.8161], ["Sc", 0.6046, 0.3385, 0.7609], ["O", 0.705, 0.1518, 0.7768], ["O", 0.7943, 0.5184, 0.5844], ["Sc", 0.4141, 0.4738, 0.5535], ["Sc", 0.577, 0.7307, 0.3277], ["Sc", 0.9007, 0.9905, 0.3841], ["O", 0.7174, 0.3182, 0.3536], ["Sc", 0.1031, 0.9764, 0.6303], ["Sc", 0.965, 0.4017, 0.5373], ["Sc", 0.8584, 0.7107, 0.3916], ["Sc", 0.242, 0.9849, 0.7487], ["O", 0.1267, 0.3863, 0.5497], ["O", 0.3682, 0.1183, 0.4594], ["O", 0.6593, 0.6885, 0.6098], ["O", 0.2858, 0.8006, 0.3767], ["O", 0.5351, 0.4551, 0.7179], ["O", 0.4013, 0.6913, 0.2747], ["O", 0.2061, 0.3106, 0.2385], ["O", 0.3948, 0.9326, 0.7266], ["O", 0.5016, 0.3671, 0.599], ["Sc", 0.8597, 0.1634, 0.8226], ["Sc", 0.576, 0.2559, 0.4244], ["O", 0.9746, 0.8125, 0.5774], ["O", 0.2419, 0.3417, 0.7125], ["Sc", 0.4113, 0.5461, 0.7385], ["O", 0.6532, 0.3576, 0.4984], ["Sc", 0.7519, 0.0927, 0.4993], ["O", 0.0437, 0.4855, 0.3912], ["O", 0.9128, 0.273, 0.472], ["Sc", 0.4959, 0.4977, 0.4179], ["Sc", 0.4102, 0.1076, 0.2839], ["Sc", 0.1804, 0.3977, 0.636], ["O", 0.0422, 0.9079, 0.4015], ["O", 0.3561, 0.8021, 0.6214], ["O", 0.5141, 0.3226, 0.8433], ["O", 0.5892, 0.9124, 0.3241], ["O", 0.286, 0.627, 0.7524], ["O", 0.8095, 0.4642, 0.7767], ["O", 0.3943, 0.1947, 0.7486], ["O", 0.6615, 0.9012, 0.5587], ["O", 0.1536, 0.7709, 0.7777], ["O", 0.9408, 0.649, 0.4629], ["O", 0.4455, 0.8519, 0.4864], ["Sc", 0.5831, 0.959, 0.7488], ["Sc", 0.0474, 0.1835, 0.7277], ["O", 0.4855, 0.2999, 0.2613], ["O", 0.592, 0.7706, 0.7187], ["O", 0.9832, 0.6692, 0.3424], ["O", 0.1304, 0.8308, 0.6684], ["Sc", 0.7475, 0.5607, 0.498], ["O", 0.7985, 0.2399, 0.5756], ["O", 0.8857, 0.9534, 0.6481], ["Sc", 0.3876, 0.9519, 0.4362], ["O", 0.9789, 0.2578, 0.6607], ["Sc", 0.0421, 0.2139, 0.2816], ["O", 0.9968, 0.0247, 0.3009], ["O", 0.9095, 0.0746, 0.5495], ["O", 0.1812, 0.5769, 0.8678], ["O", 0.3154, 0.0877, 0.6371], ["Sc", 0.9428, 0.6613, 0.7586], ["O", 0.1998, 0.0349, 0.8274], ["O", 0.828, 0.7916, 0.4822], ["O", 0.2019, 0.8189, 0.4843], ["O", 0.9053, 0.8073, 0.7874], ["Sc", 0.447, 0.003, 0.6388], ["O", 0.154, 0.0474, 0.5392], ["O", 0.1971, 0.3173, 0.3563], ["Sc", 0.3113, 0.2474, 0.8173], ["O", 0.2405, 0.273, 0.6017], ["Sc", 0.3896, 0.8554, 0.3011], ["O", 0.7973, 0.5055, 0.266], ["Sc", 0.2561, 0.188, 0.4114], ["Sc", 0.6796, 0.082, 0.3685], ["O", 0.4552, 0.3195, 0.3807], ["O", 0.0135, 0.5611, 0.6932], ["Sc", 0.283, 0.7324, 0.8242], ["O", 0.3787, 0.5512, 0.646], ["O", 0.5003, 0.014, 0.2387], ["O", 0.0868, 0.5986, 0.57], ["Sc", 0.8185, 0.0914, 0.6247], ["Sc", 0.1044, 0.6774, 0.4089], ["Sc", 0.6249, 0.43, 0.3148], ["Sc", 0.8709, 0.3686, 0.7195], ["O", 0.118, 0.0527, 0.7146], ["H", 0.3356, 0.6025, 0.2617], ["H", 0.8495, 0.5942, 0.2493], ["H", 0.5919, 0.0331, 0.2408], ["H", 0.0413, 0.4264, 0.2383], ["H", 0.5463, 0.8605, 0.8624], ["H", 0.8639, 0.019, 0.9158], ["H", 0.5581, 0.3832, 0.8756], ["H", 0.9639, 0.3774, 0.8972]]}, "definitions": "The barrier for holes is the channel's valence edge less the insulator's, and that for electrons is the insulator's conduction edge less the channel's. By our own rule, the glass's valence edge passes over one filled level for every 20 anions, which in oxides usually puts it 0.2 to 0.7 eV under the highest, and with nitrogen can put it further. Its conduction edge passes over up to as many empty levels that are spread over fewer than ten atoms.", "run_times": ["r²SCAN and HSE06 on the channel in our DFT code, 2 runs (3 to 12 atoms): 10 to 58 s each on 16 vCPUs (AMD EPYC).", "melt, quench and vibrations of the glass with PET-MAD, 6 runs (105 atoms): 959 to 2,937 s each on 4 vCPUs (AMD EPYC, Intel Xeon).", "r²SCAN relaxation of the glass in our DFT code, 6 runs (105 atoms): 75 to 466 s each on 16 vCPUs (AMD EPYC, Intel Xeon).", "levels of the glass in our DFT code, once with HSE06 and twice with dielectric-dependent PBE0, 6 runs (105 atoms): 253 to 497 s each on 16 vCPUs (AMD EPYC).", "melt and quench of the film with PET-MAD, 16 runs (137 atoms): 1,564 to 3,142 s each on 4 vCPUs (AMD EPYC).", "relaxation of the sheet on the film with PET-MAD and D3, 16 runs (173 atoms): 269 to 439 s each on 4 vCPUs (AMD EPYC, Intel Xeon).", "r²SCAN+rVV10 relaxation of the stack in our DFT code, 16 runs (173 atoms): 77 to 180 s each on 16 vCPUs (AMD EPYC, Intel Xeon)."]}